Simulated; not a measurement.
{"formula": "GdBiO4", "space_group": "C2/c", "property": "magnetocrystalline anisotropy and orbital moments", "method": {"name": "r²SCAN with spin–orbit coupling, in the projected form, by second variation, and then self-consistently", "program": "dft", "known_error": "On insulators of Gd and Eu in our tests, the results that passed our checks missed the measured anisotropy by up to 0.4 meV for each such atom. r²SCAN has no unique form for spins that can tilt. On 60 random magnets with small cells, in the DFT code but with older PAW data and coarser k-meshes, the spin–orbit part in its multicollinear form, which we trust less, differed from the projected form's by a median of 21%, and had the other sign for 6."}, "notes": ["These values belong to the calculated collinear order, which may well not be the real one, and another order would have others.", "A half-filled f shell has next to no orbital moment, so its own anisotropy is small. In our tests on gadolinium and on compounds of it and of europium, the results that passed our checks missed the measured anisotropy by up to 0.4 meV for each such atom in insulators, in r²SCAN, and by up to 1.8 in metals, in PBEsol.", "The anisotropy is for 0 K, and includes the dipolar energy. We haven't tested the orbital moments against measurements.", "The remaining notes are on the crystal's structure and ground state.", "The gap in r²SCAN is typically 20 to 30% too narrow, by our tests.", "r²SCAN can choose the wrong magnetic order, or give one to a crystal that really has none."], "values": {"anisotropy_constant_MJ_per_m3": 0.047, "anisotropy_energy_meV_per_magnetic_atom": 0.024, "easy_axis": "[−0.19 0 1]", "hard_axis": "[0.93 0 1]", "direction_is_clear_of_the_known_error": false, "orbital_moments_μB": {"spins along [−0.19 0 1]": {"Gd": 0.013}, "spins along b": {"Gd": 0.014}}}, "structure": {"cell": {"a": 7.266, "b": 11.215, "c": 5.268, "beta": 130.62}, "sites": [["Gd", "4e", 0, 0.1359, 0.25], ["Bi", "4e", 0, 0.6015, 0.25], ["O", "8f", 0.1711, 0.2831, 0.6673], ["O", "8f", 0.2429, 0.4719, 0.2311]], "relaxed_in": "r²SCAN", "starting_structure": "a guess, made by putting other elements into another crystal's structure, and relaxing or resizing it with learned potentials"}, "ground_state": {"method": "r²SCAN", "program": "dft", "energy_above_hull_meV_per_atom": 6, "magnetic_order": "antiferromagnetic"}, "notes_on_the_results": {"notes": ["In the calculated order, spins are opposed in all of the Gd–Gd pairs at 3.77 Å and in all at 4.03 Å. The real crystal's pattern can be another.", "Spin–orbit coupling is added to the collinear state by second variation, and then self-consistently. In r²SCAN the spin moments within atomic spheres are Gd ±6.86 μB. Without spin–orbit coupling, and on a rough k-mesh, the gap is about 1.2 eV. With the coupling, the narrowest in the self-consistent runs is 1.22 eV.", "The easiest direction comes out as [−0.19 0 1]. Spins along b cost 0.0241 meV per magnetic atom more, and along [0.93 0 1], the hardest, 0.0259. The barrier between the first two is K = 0.047 MJ/m³, to within about 0.011 from the k-points and their smearing. K is less than semilocal functionals can miss by for half-filled f shells, so which direction is easier isn't settled.", "In meV per magnetic atom, the energy along b less that along [−0.19 0 1] is made of −0.067 from spin–orbit coupling in second variation, +0.004 from making it self-consistent and +0.087 from the dipolar fields between the atoms (without a sample's shape). Half the change in each element's spin–orbit energy is Gd −0.053, Bi −0.006, O −0.002. That splits what two elements cause together equally between them, and would add up to the first part if second order were exact.", "Orbital moments are means over a site's atoms, projected on orthogonalised (Löwdin) atomic orbitals, in second variation, and positive where parallel to the atom's spin.", "The dipolar part is summed over the spin density of the run without spin–orbit coupling. It leaves out each atom's field on itself, taking an atom to be all the points that lie nearest to it.", "In its projected form, r²SCAN sees the spin density only along the direction that is being tested, so a tilt of the spins away from that direction has no exchange field.", "The finest k-mesh has 480 points, with a smearing of 0.05 eV. The directions are compared by their free energies at that smearing. The PAW data and the cutoff, of 594 eV, are the defaults of the DFT code.", "The remaining notes are on the crystal's structure and ground state.", "The crystal lies 6 meV per atom above another structure of this formula, one built by analogy with a form of PrBiO₄, in space group P2_1/c."]}, "run_times": {"this_property": ["r²SCAN single point (12 atoms, 60 k-points, spin-polarised): 8 s on 16 vCPUs (Intel Xeon).", "NumPy and SciPy, dipolar sum over the spin density: 3 s on 16 vCPUs (Intel Xeon).", "r²SCAN single point with force-theorem magnetic anisotropy, continued from the converged state (12 atoms, 60 k-points, 480-point k-mesh for the non-self-consistent bands, spin-polarised): 62 s on 16 vCPUs (Intel Xeon).", "r²SCAN+SOC single point, 4 runs (12 atoms, 480 k-points, non-collinear): 1.8 to 2.0 min each on 16 vCPUs (Intel Xeon), summing to 7.5 min.", "Together these used 2.3 vCPU-hours."]}}